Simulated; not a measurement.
{"material": "amorphous Si₅₈N₄₂ at 2.467 g/cm³", "family": "covalent amorphous films", "design": {"base": "Si", "second": "N", "second_percent": 42, "third": null, "third_percent": 0, "fourth": null, "fourth_percent": 0, "packing": 89}, "nominal_atomic_percent": {"N": 42.0, "Si": 58.0}, "method": "One cell of this glass, which learned potentials quenched from the melt and DFT then relaxed. One cell's values scatter about the glass's. Springs hindered gas molecules from forming while it was hot, and where there is Si they also hinder any O from bonding to C or H. The density is an input. So fast a quench leaves far more dangling bonds than a real film has, and the composition may really crystallise or unmix. VASP then calculated the cells in r²SCAN+rVV10 at one k-point, without spin. A cell counts as relaxed if no force is over 0.15 eV/Å. A learned potential proposes how the ions follow a strain or a field, and directions in which it slides are pinned. That can leave one cell's modulus a fifth too high. The moduli are Voigt's averages, an upper bound. Neighbours are counted within 0.4 Å of the sum of their covalent radii but not across four-membered rings, and their means are over the atoms other than hydrogen. The mean bond length averages each kind of bond's median, and leaves out bonds to hydrogen. The formation energy is from the elements' crystals and molecules, whose runs had their own cutoff and k-meshes, with no correction. The electrons' responses are plain r²SCAN's. The spectrum is of independent electrons on a finer mesh, with the empty bands raised by HSE06's shift. The index is at 633 nm, from ε∞ in a finite field, with that spectrum's dispersion. A defect's absorption can pull a cell's index below √ε∞.", "check_against_measurements": {"summary": "Against measurements on deposited films, at their measured densities, this method's mean error, and its root-mean-square error in a change, were: Young's modulus 15% high and 31% (9 cases, and 4 with no value); index 31% high and 76% (10 cases, and 7 with no value); dielectric constant κ 4% low and 23% (13 cases, and 1 with no value). Over amorphous materials of all sorts, they were 1% high and 2% for 50 bond lengths, and 1% high and 13% for 53 coordination numbers. The index did no better than predicting no change. No formation energy or thermal conductivity was compared.", "properties": {"Young's modulus": {"bar": "missed, with an error in a change of 31%, against a bar of 22% and 143% for predicting no change", "least_change_taken_as_resolved": "37%"}, "dielectric constant κ": {"bar": "missed, with an error in a change of 23%, against a bar of 15% and 40% for predicting no change", "least_change_taken_as_resolved": "27%"}, "mean bond length": {"bar": "missed, with an error in a change of 2.7% among films, against a bar of 2% and 22% for predicting no change", "least_change_taken_as_resolved": "4%"}, "mean coordination number": {"bar": "missed, with an error in a change of 13% (15% among films), against a bar of 10% and 69% for predicting no change", "least_change_taken_as_resolved": "17%"}}, "failed": {"refractive index": "an error in a change of 76%, against a bar of 3.5% and 18% for predicting no change"}}, "atoms_in_the_cell": {"N": 42, "Si": 58}, "density_g_per_cm3": 2.467, "youngs_modulus_gpa": 171.342, "mean_coordination": 3.46, "mean_bond_length_angstrom": 1.944, "formation_energy_ev_per_atom": -0.637, "pressure_gpa": -7.234, "bulk_modulus_gpa": 92.223, "shear_modulus_gpa": 71.971, "hse06_gap_between_levels_at_gamma_ev": 1.059, "failures": ["It gave no response to a field. Its ε∞ was very uneven or far too large, as a level in the gap can make it, and is left out."], "structure_from_the_learned_potential": {"cubic_cell_side_angstrom": 11.428, "positions_angstrom": {"N": [[11.048, 6.49, 11.418], [10.639, 3.901, 7.071], [3.803, 5.16, 5.641], [7.862, 8.773, 5.867], [8.976, 2.081, 8.508], [10.59, 8.908, 10.229], [4.137, 3.409, 9.988], [7.368, 0.301, 1.45], [4.937, 0.237, 6.545], [10.659, 3.813, 4.132], [1.232, 5.887, 6.842], [10.392, 4.103, 1.35], [1.677, 3.489, 5.637], [9.289, 1.892, 11.386], [4.044, 2.851, 7.225], [4.788, 0.283, 0.263], [3.297, 9.53, 7.647], [5.823, 10.165, 8.793], [4.722, 7.046, 7.306], [9.628, 1.586, 2.749], [1.672, 5.546, 3.878], [3.557, 0.787, 9.014], [6.389, 6.486, 5.116], [6.851, 10.983, 4.391], [8.639, 6.914, 9.976], [8.444, 11.03, 9.83], [0.721, 2.639, 11.125], [9.339, 1.849, 5.617], [5.149, 9.142, 5.461], [4.501, 2.472, 4.888], [8.107, 4.664, 8.274], [9.983, 10.784, 0.804], [1.708, 3.373, 8.491], [1.943, 5.306, 10.493], [8.296, 4.485, 5.592], [10.605, 4.068, 9.846], [6.807, 2.452, 6.817], [6.731, 1.818, 10.385], [2.815, 7.77, 5.246], [9.553, 10.615, 4.574], [7.972, 11.257, 7.017], [4.28, 11.4, 3.683]], "Si": [[3.351, 0.466, 10.74], [5.221, 1.928, 6.392], [2.344, 6.293, 2.375], [4.401, 10.929, 8.043], [0.976, 3.908, 9.966], [10.117, 0.864, 4.353], [7.118, 4.188, 6.871], [10.696, 5.819, 1.514], [0.936, 4.133, 7.076], [0.452, 7.183, 7.838], [3.737, 5.116, 10.418], [5.236, 10.827, 5.056], [0.895, 9.17, 10.6], [7.369, 8.258, 2.698], [1.92, 2.083, 2.794], [8.091, 10.437, 5.485], [1.554, 1.385, 0.552], [1.012, 0.511, 4.27], [5.611, 8.864, 10.047], [9.647, 3.357, 2.733], [10.442, 9.188, 4.071], [9.769, 3.558, 5.593], [5.315, 5.751, 6.265], [6.668, 6.496, 1.278], [7.59, 10.293, 8.458], [9.278, 9.872, 10.897], [2.793, 8.37, 3.52], [9.372, 7.148, 3.304], [6.804, 10.494, 2.636], [4.202, 9.989, 0.243], [7.743, 5.606, 4.402], [3.959, 8.375, 6.458], [8.37, 1.361, 9.97], [5.509, 3.129, 1.824], [4.43, 9.943, 2.593], [8.294, 1.506, 6.984], [1.016, 3.913, 4.038], [4.154, 1.727, 3.382], [8.381, 8.22, 7.445], [6.183, 1.205, 0.494], [6.545, 8.182, 4.891], [0.982, 9.916, 3.091], [5.163, 6.75, 9.01], [1.366, 6.671, 0.074], [7.44, 4.414, 2.434], [3.424, 3.502, 5.762], [7.678, 7.996, 11.029], [5.909, 3.43, 10.515], [2.334, 6.114, 5.433], [7.644, 6.294, 8.689], [0.35, 10.746, 0.895], [10.36, 7.197, 9.973], [9.608, 3.732, 8.483], [10.489, 3.128, 11.33], [4.452, 5.338, 1.262], [9.078, 0.767, 1.317], [3.319, 2.563, 8.695], [1.775, 9.03, 8.412]]}}, "structure_relaxed_by_dft": {"cubic_cell_side_angstrom": 11.428, "positions_angstrom": {"N": [[11.176, 6.551, 11.406], [10.623, 3.89, 7.064], [3.782, 5.15, 5.681], [7.886, 8.759, 5.869], [8.974, 2.079, 8.497], [10.581, 8.931, 10.188], [4.153, 3.394, 9.996], [7.373, 0.301, 1.46], [4.95, 0.219, 6.541], [10.652, 3.819, 4.126], [1.18, 5.898, 6.889], [10.426, 4.162, 1.349], [1.67, 3.467, 5.671], [9.31, 1.904, 11.381], [4.06, 2.835, 7.236], [4.771, 0.29, 0.267], [3.297, 9.53, 7.641], [5.841, 10.161, 8.789], [4.728, 7.047, 7.312], [9.657, 1.612, 2.733], [1.645, 5.518, 3.954], [3.569, 0.776, 9.028], [6.39, 6.466, 5.13], [6.842, 10.961, 4.375], [8.667, 6.9, 10.001], [8.463, 11.026, 9.814], [0.735, 2.685, 11.155], [9.344, 1.842, 5.599], [5.152, 9.121, 5.457], [4.504, 2.462, 4.885], [8.102, 4.658, 8.287], [9.976, 10.782, 0.814], [1.709, 3.341, 8.49], [1.986, 5.298, 10.414], [8.279, 4.465, 5.589], [10.616, 4.071, 9.834], [6.817, 2.432, 6.815], [6.746, 1.804, 10.409], [2.799, 7.769, 5.26], [9.543, 10.606, 4.525], [7.995, 11.24, 6.996], [4.263, 11.369, 3.674]], "Si": [[3.316, 0.452, 10.749], [5.226, 1.913, 6.392], [2.089, 6.302, 2.39], [4.409, 10.922, 8.046], [0.995, 3.909, 9.954], [10.181, 0.871, 4.334], [7.121, 4.169, 6.89], [10.96, 5.857, 1.547], [0.923, 4.115, 7.094], [0.272, 7.198, 7.794], [3.774, 5.113, 10.384], [5.23, 10.81, 5.051], [0.872, 9.298, 10.485], [7.367, 8.232, 2.704], [1.866, 2.003, 2.89], [8.091, 10.424, 5.462], [1.527, 1.421, 0.596], [1.066, 0.497, 4.545], [5.64, 8.864, 10.042], [9.652, 3.39, 2.707], [10.358, 9.225, 3.865], [9.764, 3.55, 5.581], [5.298, 5.745, 6.277], [6.624, 6.486, 1.276], [7.617, 10.27, 8.438], [9.273, 9.865, 10.898], [2.702, 8.36, 3.525], [9.403, 7.101, 3.295], [6.803, 10.472, 2.629], [4.242, 9.997, 0.253], [7.731, 5.581, 4.394], [3.956, 8.368, 6.458], [8.38, 1.363, 9.968], [5.471, 3.162, 1.795], [4.38, 9.907, 2.61], [8.31, 1.49, 6.968], [1.014, 3.889, 4.07], [4.137, 1.709, 3.377], [8.497, 8.192, 7.427], [6.184, 1.183, 0.502], [6.55, 8.171, 4.913], [0.99, 10.033, 3.12], [5.198, 6.745, 9.013], [1.509, 6.732, 11.368], [7.427, 4.423, 2.411], [3.416, 3.483, 5.78], [7.681, 7.986, 11.035], [5.883, 3.392, 10.62], [2.305, 6.11, 5.479], [7.674, 6.312, 8.686], [0.354, 10.749, 0.888], [10.391, 7.199, 9.979], [9.606, 3.731, 8.482], [10.497, 3.17, 11.342], [4.333, 5.379, 1.283], [9.094, 0.785, 1.315], [3.324, 2.548, 8.704], [1.684, 9.19, 8.287]]}}, "run_times": ["melt and quenches on learned NEPs in LAMMPS, and an anneal on PET-MAD-S 1.6, 6 runs (100 atoms): 2,502 to 5,611 s each on 4 vCPUs (AMD EPYC, Intel Xeon).", "r²SCAN+rVV10 relaxation in VASP, 6 runs (100 atoms): 304 to 1,259 s each on 16 vCPUs (AMD EPYC, Intel Xeon).", "r²SCAN response to a field in VASP, 4 runs (100 atoms): 1,037 to 2,680 s each on 16 vCPUs (AMD EPYC, Intel Xeon).", "r²SCAN response to a field in VASP (again, by damped steps, as the Born charges had missed their sum rule), 4 runs (100 atoms): 2,948 to 5,546 s each on 16 vCPUs (AMD EPYC, Intel Xeon).", "r²SCAN+rVV10 force constants in VASP, 4 runs (100 atoms): 512 to 736 s each on 16 vCPUs (AMD EPYC, Intel Xeon).", "r²SCAN+rVV10 elastic constants in VASP, 6 runs (100 atoms): 617 to 1,253 s each on 16 vCPUs (AMD EPYC, Intel Xeon).", "HSE06 levels in VASP, 4 runs (100 atoms): 110 to 138 s each on 16 vCPUs (AMD EPYC).", "r²SCAN optical spectrum in VASP, 4 runs (100 atoms): 352 to 631 s each on 16 vCPUs (AMD EPYC, Intel Xeon)."]}